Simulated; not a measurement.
{"series": "Cl adatoms on faces of Co", "what_changes": "the face", "about": "These values are gathered from the members' own records, and the series may have further members that aren't given here. A pair of members is compared in the methods that have both. The methods disagree on it if two put it in opposite orders, each by more than any stated margin, and it's otherwise too close to tell if one is within that margin. Signs are counted likewise. A percentage is null where the mean size is within the margin. Agreement between methods doesn't show that they're right.", "quantities": [{"quantity": "barrier for hopping, in the easiest direction, in eV", "methods_and_checks": ["Plane-wave PAW in the DFT code. Sites and paths were searched on a learned potential that was corrected to each member's first method, and were converged in every semilocal one, while any hybrid's values are single points. A barrier for hopping is the highest saddle on the lowest route that was found from the adatom's lowest site to a copy of it, less that site's energy. On flat faces, mostly of metals, r²SCAN+rVV10's barriers have a median error of 26% against 87 measurements, which misses our mark of 20%."], "members": [{"member": "Co(0001)", "RPBE": 0.144, "r²SCAN+rVV10": 0.212}, {"member": "Co(10-10)", "RPBE": 0.333, "r²SCAN+rVV10": 0.463}, {"member": "fcc Co(100)", "RPBE": 0.081, "r²SCAN+rVV10": 0.104}, {"member": "fcc Co(111)", "RPBE": 0.129, "r²SCAN+rVV10": 0.205}], "agreement": {"margin": 0.02, "r²SCAN+rVV10 against RPBE": {"on_each_member's_sign": {"agree": 4, "disagree": 0}, "on_each_pair's_order": {"agree": 5, "disagree": 0, "too_close_to_tell": 1}, "mean_difference": 0.0742, "mean_absolute_difference_as_percent_of_the_mean_size": 43.2, "mean_absolute_difference_in_changes_between_members_as_percent_of_their_mean_size": 42.7}}}, {"quantity": "adsorption energy, in eV", "methods_and_checks": ["Plane-wave PAW in the DFT code. Sites and paths were searched on a learned potential that was corrected to each member's first method, and were converged in every semilocal one, while any hybrid's values are single points. An adsorption energy is from the clean slab and the free atom, and is negative where the atom binds. Against 26 measured adsorption energies of metal atoms, nearly all on metals, r²SCAN+rVV10's median error is 26% (0.53 eV; always guessing the measured median gives 15%), and it binds too strongly in 21. That misses our mark of 10%."], "members": [{"member": "Co(0001)", "RPBE": -3.276, "r²SCAN+rVV10": -3.992}, {"member": "Co(10-10)", "RPBE": -3.349, "r²SCAN+rVV10": -3.974}, {"member": "fcc Co(100)", "RPBE": -3.359, "r²SCAN+rVV10": -3.904}, {"member": "fcc Co(111)", "RPBE": -3.258, "r²SCAN+rVV10": -4.043}], "agreement": {"margin": 0.02, "r²SCAN+rVV10 against RPBE": {"on_each_member's_sign": {"agree": 4, "disagree": 0}, "on_each_pair's_order": {"agree": 0, "disagree": 3, "too_close_to_tell": 3}, "mean_difference": -0.668, "mean_absolute_difference_as_percent_of_the_mean_size": 20.2, "mean_absolute_difference_in_changes_between_members_as_percent_of_their_mean_size": 215.7}}}]}